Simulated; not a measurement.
{"molecule": "Ni(dmap)2", "what": "The cross section and rate for the ionisation of bis(1-dimethylamino-2-propoxo)nickel by electrons, with its polarisability, in the gas", "formula": "C10H24N2NiO2", "ligands": {"dmap": "1-dimethylamino-2-propoxo"}, "about": "Each species is calculated as one molecule in vacuum, in its lowest form found. Molecules are chosen to fill series, and some have never been made.", "series": ["The ions of Ni(dmap)X, in the gas", "The ions of NiX2, in the gas", "The ions of NiH₂₋ₙ(dmap)ₙ, in the gas", "The ions of NiF₂₋ₙ(dmap)ₙ, in the gas", "The ions of Ni(OH)₂₋ₙ(dmap)ₙ, in the gas"], "method": {"structure": "The lowest form found of the neutral, a singlet, from starts that the learned potential OrbMol-v2 proposed. It was relaxed in ωB97X-D3(BJ), in PySCF.", "cross_section": "The binary-encounter-Bethe (BEB) model of Kim and Rudd (Phys. Rev. A 50, 3954), a formula with no fitted constant, on the binding and kinetic energies of Hartree–Fock orbitals from PySCF 2.15.1. Those are in def2-TZVP. The level with the largest share (53%) of the orbital that ωB97X-D3(BJ)'s ion lacks is moved to ωB97M-V's vertical ionisation energy, as is any that lies above that, and the others keep Hartree–Fock's energies, which are often too deep. The rates depend strongly on those levels, so they're rougher than the peak. It's the total over all the ions that a collision gives, but leaves out excitation followed by autoionisation. Orbitals of like energies are listed together. Atoms beyond Ne have that basis uncontracted, and SBKJC core potentials, after Huo and Kim (Chem. Phys. Lett. 319, 576). Ionisation from those cores is left out.", "on_G₀W₀'s_levels": "The same sum, on ωB97X-D3(BJ)'s orbitals in that basis, with their binding energies from PySCF's G₀W₀ (density-fitted, by analytic continuation), and with no level moved. Each estimates a band of the photoelectron spectrum, without spin–orbit coupling, though beyond about 20 eV a real band often breaks up into satellites. Levels that DFT puts deeper than 40 eV only keep DFT's energies, and are marked so. A level's make-up is Löwdin's, in the free atoms' orbitals.", "dipole_and_polarisability": "ωB97M-V without its VV10 term, in PySCF, with all electrons in x2c-TZVPPall and diffuse functions. The polarisability is the electronic part alone, from the dipole in small static fields."}, "checks_against_measurements": ["On 1 measured peak cross section of a transition metal's compound, BEB on Hartree–Fock's levels is off by 0.30 Å² (2.0%), but that is too few to judge. BEB on G₀W₀'s levels is off by 9.7%.", "The rates, and the cross sections away from the peak, aren't checked.", "On 23 measured first photoelectron bands of transition metals' compounds (mostly closed shells), G₀W₀ is off by a mean of 0.25 eV (2.6%) and at most 0.7 eV, which passes the limit of 5% that was set beforehand. Their deeper levels aren't checked.", "On 16 measured polarisabilities (of hydrides, halides, three metallocenes and OsO4), ωB97M-V is off by a mean of 0.31 Å³ (3.6%), which passes the limit of 6% that was set beforehand, as do its trends. It had no case like this one, so this counts as unchecked."], "doubts": ["Some of these results are doubtful; see the notes after them."], "vertical_ionisation_energy_eV": {"ωB97M-V": 6.66, "PBE0-D3(BJ)": 6.3, "r²SCAN-D4": 5.86, "B2GP-PLYP-D3(BJ)": 6.62}, "Hartree–Fock_orbitals_[binding_eV,kinetic_eV,electrons]": [[9.7, 73.7, 2, "moved to the ionisation energy"], [10.1, 53.7, 2], [10.5, 57.3, 2], [10.8, 64.9, 2], [11.4, 45.5, 2], [11.7, 80.1, 2], [12.9, 43.0, 2], [13.0, 82.3, 2], [13.2, 48.3, 4], [13.2, 58.0, 2], [13.6, 41.7, 2], [13.9, 78.9, 2], [14.1, 67.3, 4], [14.1, 90.4, 2], [14.2, 31.7, 2], [14.4, 111.6, 2], [14.7, 42.6, 2], [14.9, 59.2, 2], [15.1, 72.9, 2], [15.2, 36.8, 2], [15.5, 119.6, 2], [15.7, 59.7, 4], [16.1, 96.4, 2], [16.2, 46.2, 2], [16.9, 74.5, 2], [17.1, 46.5, 2], [17.5, 38.9, 2], [17.8, 32.1, 2], [18.2, 90.6, 2], [18.4, 29.2, 2], [18.5, 34.3, 2], [20.8, 38.7, 4], [22.6, 39.8, 4], [25.5, 37.1, 4], [26.2, 36.8, 4], [27.4, 42.3, 4], [33.6, 57.2, 4], [34.7, 56.0, 4], [87.0, 126.5, 6], [133.1, 66.6, 2], [305.8, 436.0, 20], [424.2, 601.9, 4], [556.6, 794.4, 4]], "BEB_cross_section_Å²": {"8 eV": 0.247, "10 eV": 0.614, "12 eV": 1.38, "15 eV": 3.63, "20 eV": 9.91, "30 eV": 20.5, "50 eV": 30.8, "70 eV": 34.0, "100 eV": 34.4, "200 eV": 29.0, "500 eV": 17.9, "1000 eV": 11.1}, "its_peak": {"eV": 88, "Å²": 34.6}, "BEB_rate_coefficient_for_Maxwellian_electrons_m³_per_s": {"kT = 2 eV": {"value": 9.9e-16, "with_the_methods'_highest_and_lowest_ionisation_energies": [9.9e-16, 1.5e-15]}, "kT = 3 eV": {"value": 6.3e-15, "with_the_methods'_highest_and_lowest_ionisation_energies": [6.3e-15, 7.7e-15]}, "kT = 5 eV": {"value": 3.8e-14, "with_the_methods'_highest_and_lowest_ionisation_energies": [3.8e-14, 4.2e-14]}, "kT = 10 eV": {"value": 2.1e-13, "with_the_methods'_highest_and_lowest_ionisation_energies": [2.1e-13, 2.2e-13]}}, "on_G₀W₀'s_levels": {"G₀W₀_levels_[binding_eV,kinetic_eV,electrons,make-up]": [[7.0, 141.8, 2, "53% O 2p, 36% Ni 3d"], [7.5, 183.6, 2, "72% Ni 3d"], [8.1, 229.3, 2, "95% Ni 3d"], [8.4, 73.0, 2, "69% O 2p"], [8.8, 63.4, 2, "77% O 2p"], [8.9, 135.3, 2, "39% Ni 3d, 39% O 2p"], [9.7, 121.7, 2, "42% Ni 3d"], [9.8, 74.0, 2, "45% N 2p"], [9.8, 161.3, 2, "60% Ni 3d"], [11.2, 71.5, 2, "35% N 2p, 21% Ni 3d"], [12.0, 40.3, 4, "48% C 2p, 30% H 1s"], [12.2, 41.8, 2, "45% C 2p, 25% H 1s"], [12.4, 48.9, 4, "46% C 2p, 22% O 2p"], [12.5, 42.1, 2, "45% C 2p, 29% H 1s"], [13.2, 32.7, 8, "56% C 2p, 34% H 1s"], [13.9, 32.1, 4, "58% C 2p, 30% H 1s"], [14.2, 32.0, 6, "58% C 2p, 29% H 1s"], [14.4, 38.6, 2, "54% C 2p, 22% H 1s"], [14.9, 33.4, 2, "51% C 2p, 27% H 1s"], [15.3, 34.6, 2, "53% C 2p, 21% H 1s"], [15.8, 37.1, 4, "46% C 2p"], [16.5, 32.6, 6, "48% C 2p, 23% N 2p"], [16.7, 27.9, 2, "53% C 2p, 21% H 1s"], [18.5, 39.5, 4, "32% C 2p, 25% H 1s"], [20.1, 40.6, 4, "32% H 1s, 28% C 2s"], [22.4, 38.0, 4, "46% C 2s, 27% H 1s"], [23.1, 37.9, 4, "46% C 2s, 29% H 1s"], [23.7, 44.3, 4, "45% C 2s"], [28.3, 63.2, 4, "43% O 2s"], [29.3, 50.3, 4, "31% N 2s, 26% C 2s"], [72.0, 125.5, 2, "100% Ni 3p", "DFT's"], [73.4, 125.9, 4, "99% Ni 3p", "DFT's"], [113.9, 66.2, 2, "99% Ni 3s", "DFT's"], [279.9, 435.5, 20, "99% C 1s", "DFT's"], [393.4, 601.4, 4, "100% N 1s", "DFT's"], [520.7, 793.9, 4, "100% O 1s", "DFT's"]], "BEB_cross_section_Å²": {"8 eV": 0.127, "10 eV": 0.955, "12 eV": 2.33, "15 eV": 6.14, "20 eV": 14.8, "30 eV": 27.9, "50 eV": 39.3, "70 eV": 42.3, "100 eV": 42.0, "200 eV": 34.7, "500 eV": 21.2, "1000 eV": 13.1}, "its_peak": {"eV": 80, "Å²": 42.6}, "BEB_rate_coefficient_for_Maxwellian_electrons_m³_per_s": {"kT = 2 eV": 1.4e-15, "kT = 3 eV": 9.5e-15, "kT = 5 eV": 5.6e-14, "kT = 10 eV": 2.9e-13}, "agreement": "Its first level, at 6.99 eV, is 5% above ωB97M-V's vertical ionisation energy. Its peak is 23% above that on Hartree–Fock's levels, and its rate at kT = 3 eV is 52% above theirs."}, "in_ωB97M-V": {"dipole_moment_D": 0.5, "mean_polarisability_Å³": 25.8}, "atoms_in_ωB97X-D3(BJ)_Å": "Ni 0.000 0.000 0.000; O -1.443 -1.056 -0.439; C -2.527 -0.858 0.415; C -3.460 -2.066 0.403; C -1.970 -0.593 1.812; N -0.871 0.397 1.694; C 0.054 0.311 2.836; C -1.389 1.774 1.587; H -3.126 0.030 0.105; H -3.824 -2.241 -0.620; H -2.914 -2.966 0.729; H -4.332 -1.919 1.063; H -2.727 -0.245 2.540; H -1.527 -1.528 2.187; H 0.459 -0.708 2.897; H 0.883 1.008 2.666; H -0.472 0.552 3.778; H -2.084 1.845 0.741; H -0.540 2.447 1.411; H -1.917 2.062 2.514; O 1.420 1.093 0.419; C 2.203 1.396 -0.694; C 3.610 1.816 -0.275; C 2.230 0.158 -1.588; N 0.842 -0.349 -1.719; C 0.824 -1.778 -2.073; C 0.077 0.413 -2.723; H 1.763 2.238 -1.278; H 4.095 1.001 0.286; H 4.238 2.075 -1.144; H 3.551 2.694 0.385; H 2.674 0.333 -2.586; H 2.815 -0.621 -1.076; H 1.300 -1.938 -3.058; H -0.218 -2.121 -2.086; H 1.371 -2.347 -1.309; H 0.091 1.481 -2.470; H -0.960 0.055 -2.709; H 0.514 0.275 -3.730", "notes_on_the_results": {"doubts": ["In the reference determinant of B2GP-PLYP-D3(BJ), Ni(dmap)2⁺ at the neutral's structure is a mixture of spins (⟨S²⟩ is 1.03, against 0.75 for a pure doublet), which makes B2GP-PLYP-D3(BJ) less sure."]}, "run_times": ["ωB97X-D3(BJ) relaxations of a neutral species, with its vibrations, and its single points in four functionals and with spin–orbit coupling, and its ions at that structure, its Hartree–Fock orbitals and its dipole in small fields, in PySCF (39 atoms): 7,356 s on 16 vCPUs (Intel Xeon).", "ωB97X-D3(BJ) single points of a neutral and its cation, with the neutral's Hartree–Fock orbitals and G0W0 levels, in PySCF (39 atoms): 1,156 s on 32 vCPUs (Intel Xeon)."]}